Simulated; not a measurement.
{"formula": "La2MgNi2Al3", "space_group": "Cm", "property": "relaxed structure and formation energy", "method": {"name": "r²SCAN", "program": "dft", "known_error": "On alloys and other crystals with few anions or none in our tests, it missed measured formation enthalpies by 0.05 eV per atom and volumes by 1.5% on average. Its competing phases and elements may have used any of our builds. Put on one zero, their energies agreed within 0.13 meV per atom in nine of ten, but about one magnetic run in fifty ended in another state."}, "notes": ["A learned potential took the relaxation's first steps, and DFT finished it. No distortion of lower symmetry was looked for, except any that an order of spins or orbitals brings, so the crystal may be unstable against one.", "The hull is built from a list of measured and predicted phases of these elements, in the same method. Most of those were relaxed by a learned potential and then loosely by DFT, which in a few left the potential's cell as it was.", "In our tests the cohesive energies of 22 transition metals missed by 0.4 eV per atom on average, and a compound carries its elements' errors in proportion.", "The states at the Fermi level are averaged over about 0.1 eV.", "A label such as La1 counts that element's sites, in the structure's order.", "Our list of phases has no other structure of this formula, so none was compared."], "values": {"formation_energy_eV_per_atom": -0.48, "energy_above_hull_meV_per_atom": 46, "cohesive_energy_eV_per_atom": 4.19, "band_gap_eV": 0.0, "states_at_fermi_level_per_eV_per_atom": 0.77, "unenhanced_sommerfeld_coefficient_mJ_per_K2_per_mol_of_atoms": 1.82, "density_g_per_cm3": 5.12, "volume_Å3_per_atom": 20.29, "magnetic_order": "none", "dimensions_of_bonding": 3, "is_polar": true, "nearest_neighbours_Å": {"Ni–Al": 2.42, "Mg–Ni": 2.61, "La–Ni": 2.8}, "neighbours": {"La1": "3 Ni (1 at 2.80 and 2 at 3.32 Å), 8 Al at 3.26 to 3.47 Å, 2 Mg at 3.34 Å and 2 La at 3.63 and 3.90 Å", "La2": "3 Ni (1 at 2.99 and 2 at 3.18 Å), 7 Al at 3.24 to 3.51 Å, 3 Mg (1 at 3.33 and 2 at 3.49 Å) and 2 La at 3.63 and 3.90 Å", "Mg": "3 Ni (1 at 2.61 and 2 at 2.64 Å), 3 Al (1 at 2.83 and 2 at 2.87 Å) and 5 La (1 at 3.33, 2 at 3.34 and 2 at 3.49 Å)", "Ni1": "5 Al (1 at 2.44, 2 at 2.50 and 2 at 2.57 Å), 1 Mg at 2.61 Å and 3 La (1 at 2.80 and 2 at 3.32 Å)", "Ni2": "4 Al (1 at 2.42, 2 at 2.54 and 1 at 2.60 Å), 2 Mg at 2.64 Å and 3 La (1 at 2.99 and 2 at 3.18 Å)", "Al1": "3 Ni (1 at 2.44 and 2 at 2.54 Å), 2 Al at 2.75 Å, 1 Mg at 2.83 Å and 5 La (1 at 3.24, 2 at 3.29 and 2 at 3.51 Å)", "Al2": "3 Ni (2 at 2.57 and 1 at 2.60 Å), 1 Al at 2.72 Å, 2 Mg at 2.87 Å and 5 La (2 at 3.31, 1 at 3.37 and 2 at 3.47 Å)", "Al3": "3 Ni (1 at 2.42 and 2 at 2.50 Å), 3 Al (1 at 2.72 and 2 at 2.75 Å) and 5 La (1 at 3.26, 2 at 3.34 and 2 at 3.40 Å)"}, "lowest_mixture_of_other_formulas": [{"formula": "LaNi2Al3", "space_group": "Cmcm", "share_of_atoms": 0.375, "formation_energy_eV_per_atom": -0.654, "structure_is_from": "the Materials Project"}, {"formula": "LaNiAl2", "space_group": "Cmcm", "share_of_atoms": 0.25, "formation_energy_eV_per_atom": -0.611, "structure_is_by_analogy": true}, {"formula": "LaMg2", "space_group": "Fd-3m", "share_of_atoms": 0.188, "formation_energy_eV_per_atom": -0.15, "structure_is_from": "the Materials Project"}, {"formula": "LaNiAl", "space_group": "C2/m", "share_of_atoms": 0.188, "formation_energy_eV_per_atom": -0.532, "structure_is_from": "OQMD"}], "energy_above_that_mixture_meV_per_atom": 46}, "structure": {"cell": {"a": 10.763, "b": 4.18, "c": 7.218, "beta": 90.93}, "sites": [["La", "2a", 0, 0, 0], ["La", "2a", 0.1003, 0, 0.4831], ["Mg", "2a", 0.3808, 0, 0.6835], ["Ni", "2a", 0.2601, 0, -0.0064], ["Ni", "2a", 0.8227, 0, 0.4771], ["Al", "2a", 0.3704, 0, 0.2908], ["Al", "2a", 0.7157, 0, 0.7973], ["Al", "2a", 0.7224, 0, 0.1741]], "relaxed_in": "r²SCAN", "before_relaxation": {"source": "a calculated one from the Open Quantum Materials Database", "space_group": "Cm", "cell": {"a": 10.202, "b": 4.258, "c": 7.344, "beta": 90.2}, "sites": [["La", "2a", 0, 0, 0], ["La", "2a", 0.1106, 0, 0.4888], ["Mg", "2a", 0.3957, 0, 0.6879], ["Ni", "2a", 0.2673, 0, 0.0002], ["Ni", "2a", 0.8302, 0, 0.4795], ["Al", "2a", 0.3884, 0, 0.2948], ["Al", "2a", 0.714, 0, 0.7984], ["Al", "2a", 0.717, 0, 0.1824]]}}, "notes_on_the_results": {"notes": ["The formation energy is relative to double hcp La, hcp Mg, ferromagnetic fcc Ni and fcc Al.", "No lower state came from starting with parallel or opposed spins."]}, "run_times": {"relaxation_and_ground_state": ["The learned potential PET-OMat, first guess at the structure, which DFT may not use (8 atoms): 11 s on 4 vCPUs (AMD EPYC).", "r²SCAN single point, 9 runs (8 atoms): from 14 s (225 k-points, light settings) to 36 s (225 k-points, spin-polarised, light settings) on 4 vCPUs (AMD EPYC), summing to 3.5 min.", "r²SCAN single point, 5 runs: from 13 s (8 atoms, 540 k-points) to 40 s (16 atoms, 120 k-points, spin-polarised, light settings) on 16 vCPUs (AMD EPYC), summing to 2.2 min.", "r²SCAN relaxation (8 atoms, 240 k-points, 7 steps): 18 s on 16 vCPUs (AMD EPYC).", "r²SCAN single point with band energies (8 atoms, 288 k-points, bands at 353 k-points): 16 s on 16 vCPUs (AMD EPYC).", "Together these used 60 vCPU-minutes."]}}